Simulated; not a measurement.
{"material": "amorphous SiO₂/largely crystalline HfO₂ with an oxide layer of 50% Al and 50% Na", "family": "dipole layers between amorphous silica and largely crystalline hafnia", "design": {"dopant": "Na", "codopant": "Al", "share": 50}, "added_cations_1e14_per_cm2": {"Al": 3.63, "Na": 3.63}, "method": "Learned potentials made this structure. NEP89 quenched the two films, and PET-MAD relaxed them, and then, with every mass set to 25 u, melted the middle of the stack at 5000 K, held it at 3200 K for 4.5 ps, cooled it to 1400 K in 9 ps and then to 100 K, and relaxed it. r²SCAN at 500 eV (PAW, Γ point, dipole correction) then relaxed it for up to 12 steps, towards 0.12 eV/Å. Atoms tagged 0 stayed where the potentials put them, and those tagged 2 moved as one body. The undoped stacks' and crystalline oxides' values were calculated beforehand in the DFT code, with the same PAW files. A threshold shift is the vacuum step of a blank, which is the same stack with a layer of HfO₂, less this stack's.", "check_against_measurements": "This method missed its check: for six elements, differences between mean shifts were 0.32 V off, where 0.25 was allowed and predicting no change gives 0.44. That supports a large change's direction, and not its size. The other quantities are unchecked. Measured with Al alone, in other stacks: +40 mV for each 10¹⁴/cm² (Suarez-Segovia et al., IEEE Electron Device Letters), and +0.12 V for 0.56 nm of its oxide (Zheng et al., IEEE Transactions on Electron Devices, 2022). No measured shift was compared for Na.", "limits": "There is no silicon channel, gate metal or fixed charge, and the layer was put at the interface by hand. The potentials have no explicit long-range electrostatics. PET-MAD's energies favour large dipoles more than r²SCAN's do, so it probably exaggerates differences between layers. The slab's free faces can set its gap. The melt's height is fixed by an assumed volume for each oxide, which the added thickness mostly repeats.", "note": "This is one small glass. Its step scatters from glass to glass by 0.6 to 1.2 V, depending on the layer, so only the mean of many is a prediction. A state's shares are as the DFT code divides it among the atoms, and another division would give other shares.", "zero_of_the_shifts": "The blank only adds HfO₂ to HfO₂, which should shift nothing, yet its vacuum step lies 0.26 ± 0.05 V from that of the stack with no layer, for an unknown cause. So the zero of these shifts is unsure by about that much, and those from the blank were mostly more negative than the measured ones.", "threshold_shift_of_all_cells_V": {"mean": -0.811, "standard_error": 0.077, "cells": 125, "mean_from_the_stack_with_no_layer": -0.545}, "r2SCAN": {"vacuum_step_hafnia_less_silica_eV": -0.205, "slab_gap_eV": 4.175, "highest_filled_state_shares": {"O": 0.93, "Si": 0.0, "Hf": 0.04, "Na": 0.02, "Al": 0.0}, "lowest_empty_state_shares": {"O": 0.69, "Si": 0.21, "Hf": 0.02, "Na": 0.07, "Al": 0.01}, "threshold_shift_V": -1.288, "largest_force_left_eV_per_angstrom": 0.102, "dopants": {"Al": {"effective_coordination_number": 4.42, "oxygen_bond_angstrom": 1.808, "share_of_its_oxygens_on_Si": 0.35, "share_of_its_oxygens_on_Hf": 0.65}, "Na": {"effective_coordination_number": 3.61, "oxygen_bond_angstrom": 2.351, "share_of_its_oxygens_on_Si": 0.42, "share_of_its_oxygens_on_Hf": 0.5}}, "Si_O_Si_bridges": 44, "oxygens_on_one_Si": 8, "O_O_bonds": 0}, "HSE06_on_that_structure": {"vacuum_step_hafnia_less_silica_eV": -0.32, "slab_gap_eV": 5.133}, "structure_from_the_learned_potentials": {"cell_angstrom": [10.5, 10.5, 28.0], "elements": "O Si Si O O Si Si O O Si O O Si O O O O O Si O O O O O O O O O Si O O Si O O O Si Si O O O Si O O O Si O O Si O O Si Si Si O Si O O O O Si O O Si Si Si O Si Si O O O O Hf Hf O Hf Hf O O O Hf Hf O O O O O O O O O O Hf O O O Hf Hf Hf O O O O O O Hf O Hf O O O O O O O O O Hf Hf Hf O O O Hf O O O Hf O O Hf Hf Hf O O Hf O O Hf O O Hf O Hf Na O O Al O O Na Al O O O Na O Al Al Na", "tags": "1000101111101001001100001010101011101111000010000101110001101010001001101211121122121222121222211212211122211212112222212111111212112122221111221111111111111111", "positions_angstrom": [[10.178, 0.073, 9.802], [2.773, 7.508, 5.926], [5.548, 6.995, 6.731], [3.584, 1.217, 7.672], [2.612, 1.498, 10.143], [3.217, 6.475, 8.437], [10.416, 5.034, 10.433], [2.709, 2.524, 12.625], [4.394, 10.134, 9.773], [4.597, 9.766, 11.37], [8.267, 2.539, 9.039], [2.497, 7.604, 7.526], [2.376, 1.245, 11.748], [8.548, 8.969, 5.769], [0.393, 4.509, 6.505], [10.102, 8.914, 11.92], [6.854, 7.806, 7.243], [10.115, 5.268, 8.868], [3.916, 1.1, 9.245], [4.604, 8.214, 11.686], [9.142, 8.653, 8.339], [6.147, 5.694, 5.969], [2.276, 0.732, 5.539], [8.913, 0.657, 7.306], [1.401, 4.44, 10.706], [10.33, 0.14, 5.161], [0.827, 0.79, 12.04], [8.212, 4.478, 7.212], [10.095, 10.453, 11.43], [4.796, 1.503, 5.389], [9.211, 4.083, 11.003], [2.027, 4.667, 6.459], [2.861, 6.539, 10.0], [8.652, 0.391, 12.032], [5.162, 2.102, 9.608], [0.05, 9.358, 8.759], [5.343, 3.698, 9.388], [3.368, 0.006, 12.161], [6.015, 10.443, 11.877], [1.828, 7.83, 12.324], [6.69, 4.342, 6.67], [7.545, 0.778, 5.045], [4.416, 7.71, 5.774], [2.776, 3.269, 6.049], [7.267, 0.686, 11.217], [5.593, 3.934, 7.812], [2.401, 5.958, 5.491], [9.656, 5.201, 7.321], [9.346, 6.672, 6.71], [7.247, 2.296, 11.451], [8.824, 0.057, 5.774], [2.883, 5.108, 10.827], [0.627, 7.834, 11.276], [0.882, 8.337, 9.732], [1.202, 10.078, 5.866], [2.55, 5.073, 7.947], [4.798, 6.534, 8.091], [10.313, 6.422, 11.254], [4.023, 4.273, 10.066], [6.364, 1.635, 5.802], [6.653, 4.348, 10.135], [6.475, 1.238, 7.384], [7.906, 3.339, 10.406], [3.366, 1.736, 6.156], [7.773, 1.135, 8.368], [0.888, 9.844, 7.457], [3.458, 6.63, 15.646], [8.456, 7.984, 7.034], [6.737, 3.186, 5.557], [3.4, 5.537, 12.278], [7.402, 0.226, 9.659], [1.851, 8.677, 5.273], [4.854, 3.495, 18.789], [4.654, 2.154, 22.529], [10.057, 1.244, 15.611], [8.117, 3.662, 18.864], [1.188, 8.427, 18.817], [2.903, 1.006, 22.953], [1.16, 9.702, 17.139], [1.295, 1.628, 18.215], [2.901, 10.072, 21.426], [6.406, 10.07, 21.424], [8.15, 3.362, 14.84], [4.654, 3.407, 20.947], [2.85, 9.875, 19.27], [6.406, 8.697, 22.894], [9.904, 8.696, 22.905], [8.165, 8.659, 20.942], [6.391, 9.832, 19.292], [2.902, 6.258, 22.954], [2.807, 7.338, 18.863], [4.654, 0.682, 21.138], [9.901, 4.816, 21.43], [8.153, 5.935, 21.134], [6.405, 1.005, 22.952], [6.663, 2.22, 18.863], [8.019, 8.597, 18.656], [4.653, 7.405, 22.526], [3.044, 3.048, 14.512], [1.146, 8.659, 20.942], [8.156, 3.409, 20.945], [9.916, 9.832, 19.26], [9.373, 2.463, 17.782], [4.283, 1.716, 18.14], [1.153, 0.686, 21.137], [2.9, 4.818, 21.432], [4.652, 5.932, 21.139], [1.125, 3.529, 18.802], [3.896, 7.366, 14.28], [6.405, 3.447, 22.9], [2.824, 1.456, 15.645], [8.156, 0.686, 21.134], [7.938, 7.507, 16.818], [6.405, 4.755, 19.351], [1.152, 3.408, 20.95], [2.899, 8.698, 22.894], [6.403, 6.257, 22.953], [8.156, 2.152, 22.528], [6.403, 4.819, 21.429], [6.415, 6.037, 16.94], [4.655, 8.657, 20.942], [4.581, 9.779, 17.251], [9.934, 4.484, 19.419], [6.167, 0.706, 17.63], [10.043, 5.931, 15.453], [8.283, 4.987, 17.341], [0.96, 3.798, 14.645], [8.155, 7.405, 22.525], [8.107, 10.235, 17.389], [9.899, 3.445, 22.904], [10.033, 0.541, 17.499], [2.863, 0.502, 17.396], [1.15, 7.406, 22.527], [2.96, 4.265, 19.189], [9.9, 6.253, 22.954], [9.904, 10.067, 21.428], [9.903, 1.002, 22.955], [1.151, 5.933, 21.138], [4.522, 8.354, 18.749], [6.477, 1.708, 16.011], [4.543, 6.932, 16.823], [9.853, 3.223, 15.781], [2.903, 3.447, 22.905], [1.153, 2.152, 22.532], [5.392, 5.083, 13.163], [5.563, 4.104, 17.007], [6.306, 7.382, 18.705], [1.229, 5.36, 15.64], [9.998, 7.356, 18.325], [1.915, 7.037, 15.991], [8.002, 0.966, 14.466], [9.332, 6.408, 16.968], [3.088, 5.021, 15.384], [4.982, 3.236, 14.3], [0.785, 4.394, 17.086], [1.5, 8.894, 14.693], [6.53, 5.435, 15.077], [3.452, 7.293, 12.606], [6.35, 3.45, 15.41], [8.507, 5.516, 13.932]]}, "structure_after_r2SCAN": {"cell_angstrom": [10.5, 10.5, 28.0], "elements": "O Si Si O O Si Si O O Si O O Si O O O O O Si O O O O O O O O O Si O O Si O O O Si Si O O O Si O O O Si O O Si O O Si Si Si O Si O O O O Si O O Si Si Si O Si Si O O O O Hf Hf O Hf Hf O O O Hf Hf O O O O O O O O O O Hf O O O Hf Hf Hf O O O O O O Hf O Hf O O O O O O O O O Hf Hf Hf O O O Hf O O O Hf O O Hf Hf Hf O O Hf O O Hf O O Hf O Hf Na O O Al O O Na Al O O O Na O Al Al Na", "tags": "1000101111101001001100001010101011101111000010000101110001101010001001101211121122121222121222211212211122211212112222212111111212112122221111221111111111111111", "positions_angstrom": [[10.208, 0.073, 9.799], [2.773, 7.508, 5.926], [5.548, 6.995, 6.731], [3.584, 1.217, 7.672], [2.61, 1.437, 10.081], [3.217, 6.475, 8.437], [10.419, 5.03, 10.432], [2.893, 2.539, 12.457], [4.458, 10.119, 9.697], [4.636, 9.728, 11.288], [8.269, 2.536, 9.035], [2.497, 7.604, 7.526], [2.441, 1.23, 11.701], [8.548, 8.969, 5.769], [0.393, 4.509, 6.505], [10.211, 8.934, 11.945], [6.854, 7.806, 7.243], [10.115, 5.268, 8.868], [3.943, 1.085, 9.228], [4.634, 8.161, 11.513], [9.142, 8.653, 8.339], [6.147, 5.694, 5.969], [2.276, 0.732, 5.539], [8.913, 0.657, 7.306], [1.399, 4.431, 10.709], [10.33, 0.14, 5.161], [0.876, 0.841, 12.021], [8.212, 4.478, 7.212], [10.164, 10.468, 11.428], [4.796, 1.503, 5.389], [9.215, 4.08, 10.997], [2.027, 4.667, 6.459], [2.85, 6.514, 10.0], [8.699, 0.357, 12.01], [5.179, 2.091, 9.61], [0.05, 9.358, 8.759], [5.348, 3.685, 9.391], [3.394, -0.052, 12.077], [6.047, 10.386, 11.834], [1.88, 7.761, 12.313], [6.69, 4.342, 6.67], [7.545, 0.778, 5.045], [4.416, 7.71, 5.774], [2.776, 3.269, 6.049], [7.301, 0.646, 11.207], [5.593, 3.934, 7.812], [2.401, 5.958, 5.491], [9.656, 5.201, 7.321], [9.346, 6.672, 6.71], [7.281, 2.252, 11.445], [8.824, 0.057, 5.774], [2.895, 5.072, 10.827], [0.677, 7.819, 11.268], [0.889, 8.324, 9.718], [1.202, 10.078, 5.866], [2.55, 5.073, 7.947], [4.798, 6.534, 8.091], [10.314, 6.428, 11.25], [4.008, 4.261, 10.01], [6.364, 1.635, 5.802], [6.657, 4.326, 10.141], [6.475, 1.238, 7.384], [7.909, 3.322, 10.417], [3.366, 1.736, 6.156], [7.773, 1.135, 8.368], [0.888, 9.844, 7.457], [3.85, 6.758, 15.519], [8.456, 7.984, 7.034], [6.737, 3.186, 5.557], [3.453, 5.496, 12.267], [7.435, 0.202, 9.643], [1.851, 8.677, 5.273], [5.25, 3.615, 18.498], [5.07, 2.318, 22.229], [10.434, 1.382, 15.317], [8.533, 3.8, 18.575], [1.629, 8.577, 18.529], [3.319, 1.169, 22.653], [1.549, 9.86, 16.836], [1.705, 1.79, 17.911], [3.317, 10.235, 21.126], [6.823, 10.233, 21.124], [8.538, 3.539, 14.578], [5.07, 3.57, 20.647], [3.262, 10.041, 18.955], [6.822, 8.861, 22.594], [10.32, 8.86, 22.605], [8.581, 8.822, 20.642], [6.791, 10.01, 18.99], [3.318, 6.422, 22.654], [3.245, 7.501, 18.645], [5.07, 0.846, 20.838], [10.318, 4.98, 21.13], [8.57, 6.098, 20.834], [6.821, 1.168, 22.652], [7.067, 2.373, 18.563], [8.435, 8.776, 18.385], [5.07, 7.568, 22.226], [3.416, 3.296, 14.235], [1.562, 8.822, 20.642], [8.572, 3.572, 20.645], [10.322, 10.004, 18.964], [9.784, 2.595, 17.509], [4.684, 1.84, 17.871], [1.569, 0.849, 20.837], [3.317, 4.981, 21.132], [5.069, 6.095, 20.839], [1.529, 3.684, 18.51], [4.269, 7.366, 14.081], [6.822, 3.61, 22.6], [3.243, 1.766, 15.419], [8.572, 0.849, 20.834], [8.356, 7.637, 16.615], [6.828, 4.932, 19.005], [1.569, 3.571, 20.65], [3.316, 8.861, 22.594], [6.82, 6.42, 22.652], [8.572, 2.316, 22.227], [6.82, 4.982, 21.129], [6.839, 6.157, 16.802], [5.071, 8.82, 20.642], [4.993, 9.94, 16.929], [10.338, 4.628, 19.131], [6.564, 0.869, 17.315], [10.505, 6.359, 15.166], [8.747, 5.105, 17.028], [1.301, 4.044, 14.376], [8.572, 7.568, 22.225], [8.51, 10.392, 17.078], [10.316, 3.608, 22.604], [10.447, 0.688, 17.222], [3.27, 0.653, 17.072], [1.566, 7.569, 22.226], [3.361, 4.41, 18.87], [10.317, 6.416, 22.654], [10.32, 10.23, 21.127], [10.32, 1.165, 22.655], [1.568, 6.097, 20.838], [4.945, 8.539, 18.474], [6.808, 1.901, 15.7], [4.977, 7.083, 16.636], [10.236, 3.344, 15.504], [3.32, 3.611, 22.605], [1.569, 2.315, 22.232], [5.664, 5.566, 13.123], [5.937, 4.246, 16.729], [6.728, 7.56, 18.485], [1.595, 5.559, 15.422], [10.428, 7.509, 18.091], [2.337, 7.205, 15.894], [8.346, 1.147, 14.272], [9.77, 6.562, 16.737], [3.445, 5.156, 15.282], [5.344, 3.515, 13.962], [1.062, 4.596, 16.822], [1.1, 8.638, 14.638], [6.939, 5.622, 14.898], [3.531, 7.276, 12.523], [6.709, 3.663, 15.108], [8.9, 5.738, 13.725]]}, "run_times": ["melt and quench of 2 cells with the learned potential PET-MAD, 64 runs (160 atoms): 2,497 to 6,176 s each on 4 vCPUs (AMD EPYC, Intel Xeon).", "r²SCAN relaxation, 125 runs (160 atoms): 102 to 936 s each on 16 vCPUs (AMD EPYC, Intel Xeon).", "HSE06 single point, 4 runs (160 atoms): 386 to 855 s each on 16 vCPUs (AMD EPYC, Intel Xeon)."]}